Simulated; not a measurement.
{"title": "First ligand exchange, on α-cristobalite SiO₂(101) with 2.4 OSiMe₃ and 2.4 OH per nm²: WF₆ binds at O–H and loses F as HF", "sort": "first ligand exchange", "process": "Steps of this sort occur in a precursor's half-cycle of atomic layer deposition. These molecules and this surface are one of many combinations that were calculated for comparison, and need not be a working process.", "equation": "O–H* + WF₆ → O–WF₅* + HF", "notation": "A star marks what is bound to the surface.", "surface": "α-cristobalite SiO₂(101) with 2.4 OSiMe₃ and 2.4 OH per nm²", "molecules": ["WF₆, tungsten hexafluoride", "HF, hydrogen fluoride"], "series": [{"series": "on several surfaces: WF₆ binds at X–H and loses F as HF", "what_changes": "the surface", "here": "α-cristobalite SiO₂(101) with 2.4 OSiMe₃ and 2.4 OH per nm²"}], "method": {"slab": "The slab was cut from the bulk crystal, with two sheets of tetrahedra. Its lowest layers are held at the bulk's places, and their cut bonds are capped with H. Its top was annealed with the learned potential PET-MAD-S 1.6, and r²SCAN+rVV10 then chose among several forms. SiMe₃ took the place of H in half of the silanols. The cell has r²SCAN+rVV10's own lattice constants. The groups are crowded, and this is one of several ways to place them. For this record DFT relaxed all but the 40 held atoms of the slab's 160 (Si₃₆C₁₂H₄₈O₆₄), in a periodic cell of 12.86 by 12.86 Å at 99° (1.63 nm²) that is 25 Å high. Any DFT that went into making the slab beforehand, as for its lattice constants, was done in our DFT code, another plane-wave PAW code.", "dft": "Plane-wave PAW DFT in VASP 6.6.1, with a cutoff of 500 eV, the Γ point alone, Gaussian smearing of 0.01 eV and a dipole correction. Each gas is one molecule in a box, at the same cutoff. The PAW datasets are VASP's C_GW_new, F_GW_new, H_GW, O_GW_new, Si and W_sv_GW, whose projectors are applied in real space on slabs. Structures were converged on r²SCAN+rVV10's own forces, to 0.03 eV/Å unless a doubt says otherwise, by our optimiser, in which a learned potential only chooses the next point. Each energy is then a single point from a fresh start, with its total moment held at a whole number. Where a closed shell on a slab had orbitals that polarise easily, or a narrow gap, a start with opposed moments was tried too, and a triplet if that won, if the gap was narrow or, in r²SCAN+rVV10, if one atom had filled and empty levels close together. A molecule with a small gap was tried at other total moments. Other methods began from r²SCAN+rVV10's moments, and on a slab kept an open shell's total. The lowest state is given, and that search can miss a lower one. The values in HSE06-D3(BJ), rev-vdW-DF2 and RPBE are such single points on r²SCAN+rVV10's structures, and not those methods' own minima or saddles. RPBE has no dispersion term, so can put a state that dispersion binds, as it does a large adsorbed molecule, far too high. Short launches in RPBE start each run, seed its spins, and print the charges of r²SCAN+rVV10's orbitals, which they then hold still. Their energies and forces, of which VASP can warn, aren't used.", "search": "Paths were searched with the potential PET-MAD (PET-MAD-S 1.6, learned from r²SCAN without spin), with D3(BJ) added. From 2 choices of reacting atoms it relaxed 199 poses with the bonds half made, tried to climb from 11 of them to saddles, and drove the bonds from 20 other starts, and found 28 paths, repeats included. A second learned potential made 127 further searches for saddles and relaxed 200 poses of the adsorbed gas. 4 of the lowest paths were then tried in DFT. The record gives one that runs downhill from the gas if there is one, and otherwise the lowest, preferring those without side reactions. Each saddle has a negative curvature in DFT, and was followed down on both sides. A lower path, or another reaction altogether, may exist. Any barrier between the gas and the path's start wasn't searched for in DFT.", "clusters": "A value “on a cluster” is the slab's in HSE06-D3(BJ), plus the named method's less HSE06-D3(BJ)'s on H4F6OSiW, which is cut from each structure around the reacting atoms, with H on its 3 cut bonds. A gas is its own cluster. Those runs are PySCF's, all-electron and scalar-relativistic (X2C), with density fitting and no counterpoise correction. The functionals are in x2c-TZVPPall with added diffuse functions, and the VV10 and rVV10 terms are evaluated on densities that were converged without them. Whatever the cluster leaves out, such as most of a molecule's binding by dispersion, stays the hybrid's. As a test of the cut, the change from r²SCAN+rVV10 to HSE06-D3(BJ) in the barrier differs by 0.03 eV between cluster and slab, or 3% of that value. In six other cases, ωB97M-V's values on a cluster lay a mean 0.07 eV (6%) from its values on the whole slab in our DFT code, mostly binding more, and 0.19 eV (25%) for one adsorption.", "zero_point_terms": "They are harmonic, from the vibrations of 10 atoms at and around the reacting bonds, with all the others held. Each is for r²SCAN+rVV10's own states, and needn't suit a method whose value is between others. DFT's are from central differences of 0.03 Å, which soften the turning of an X–H, so that a free H₂'s or HF's reads up to about 200i cm⁻¹. "}, "known_errors": ["This sort of step missed our check against measurements. Against 4 measured apparent activation energies, of silanes with silica's OH and of water with Al–CH₃, with zero-point terms added, r²SCAN+rVV10 was off by 0.27 eV on average (31% of their mean size), and too low in 2. On the same structures the error was 0.26 eV (30%) in HSE06-D3(BJ), 0.28 eV (33%) in rev-vdW-DF2, 0.48 eV (56%) in RPBE. Of 5 differences over 0.3 eV between those cases, r²SCAN+rVV10 had the right sign in 3, and was off by 0.45 eV (55%) on average. One reference was measured in supercritical CO₂, and one is our slope through two measured rates. No barrier of a metal precursor, or on a nitride, was checked. As a rough test of energies, one molecule's ligand exchanges in r²SCAN+rVV10 released this share of a whole cycle's measured heat, which includes the film's condensation: 72% for Al₂O₃. These checks, and any counts of repeated searches, are from calculations in our DFT code, another code. On our DFT code's structures for 81 cases, VASP's barriers and energies differed from that code's by a mean 0.016 eV in r²SCAN+rVV10 (1.4% of their mean size), by 0.009 eV or less in HSE06-D3(BJ) and RPBE (under 1%), and by 0.031 eV in rev-vdW-DF2 (3%). In the 38 quickest of 64 cases that were repeated whole, r²SCAN+rVV10's values differed by a median 0.013 eV (1%). But three of those searches ended with another path or site, and had values up to fourfold, or 1.5 eV, apart.", "In 97 random steps of this kind, searched with one potential, a second search with twice the tries found a path more than 0.1 eV lower, or one with no barrier, in 16, where barriers averaged 0.9 eV. Three slower ones hadn't ended, and neither search can find a mechanism that wasn't among its routes.", "In our DFT code, a finer k-mesh moved barriers and reaction energies by under 0.01 eV on average (under 1%), and by 0.17 eV at most.", "Energies are electronic ones, extrapolated to no smearing, with no zero-point, thermal or entropy terms and no spin–orbit coupling. They hold for this slab and coverage, and the slab's size wasn't varied for this case."], "reacting_bonds": {"site_and_mechanism": "at an OH bonded to one Si, with that group's own hydrogen", "bonds_to_form": ["H104–F163", "W161–O100"], "bonds_to_break": ["O100–H104"], "bonds_free_to_break_or_stay": ["W161–F163"]}, "outcome": "One saddle was found on the path.", "values": [{"quantity": "barrier", "definition": "The energy of the saddle less that of the adsorbed complex. The path itself starts 0.40 eV above the latter, and no barrier between those two was calculated.", "eV": {"r²SCAN+rVV10": 0.95, "HSE06-D3(BJ)": 1.13, "rev-vdW-DF2": 1.02, "RPBE": 1.59, "ωB97M-V on a cluster": 1.11}, "agreement": "The slab's 3 methods with dispersion span 0.18 eV, or 19% of r²SCAN+rVV10's value.", "zero_point_term_to_add_eV": {"r²SCAN+rVV10": -0.06}}, {"quantity": "saddle's energy from the gas", "definition": "The energy of the saddle less that of the reactants apart. It's negative where the saddle lies below the gas's level.", "eV": {"r²SCAN+rVV10": 0.59, "HSE06-D3(BJ)": 0.75, "rev-vdW-DF2": 0.8, "RPBE": 2.31, "ωB97M-V on a cluster": 0.75}, "agreement": "The slab's 3 methods with dispersion agree on the sign, and span 0.21 eV, or 36% of r²SCAN+rVV10's value. RPBE, without dispersion, has the same sign as r²SCAN+rVV10.", "zero_point_term_to_add_eV": {"r²SCAN+rVV10": -0.04}}, {"quantity": "reverse barrier", "definition": "The energy of the saddle less that of the path's end.", "eV": {"r²SCAN+rVV10": 0.96, "HSE06-D3(BJ)": 1.2, "rev-vdW-DF2": 1.04, "RPBE": 1.28, "ωB97M-V on a cluster": 1.17}, "agreement": "The slab's 3 methods with dispersion span 0.24 eV, or 25% of r²SCAN+rVV10's value.", "zero_point_term_to_add_eV": {"r²SCAN+rVV10": -0.05}}, {"quantity": "largest rise", "definition": "Each method's own largest rise from one state to a later one, between the reactants and the products, among the states that it calculated. In r²SCAN+rVV10 it's from the adsorbed complex to the saddle.", "eV": {"r²SCAN+rVV10": 0.95, "HSE06-D3(BJ)": 1.13, "rev-vdW-DF2": 1.02, "RPBE": 2.31, "ωB97M-V on a cluster": 1.11}, "agreement": "The slab's 3 methods with dispersion span 0.18 eV, or 19% of r²SCAN+rVV10's value.", "zero_point_term_to_add_eV": {"r²SCAN+rVV10": -0.06}}, {"quantity": "adsorption energy", "definition": "The energy of the adsorbed complex less that of the reactants apart. It's negative where the gas binds, before it reacts. Only places near the reacting sites were searched.", "eV": {"r²SCAN+rVV10": -0.37, "HSE06-D3(BJ)": -0.37, "rev-vdW-DF2": -0.22, "RPBE": 0.72, "ωB97M-V on a cluster": -0.36}, "agreement": "The slab's 3 methods with dispersion agree on the sign, and span 0.15 eV, or 41% of r²SCAN+rVV10's value. RPBE, without dispersion, has the opposite sign to r²SCAN+rVV10.", "zero_point_term_to_add_eV": {"r²SCAN+rVV10": 0.02}}, {"quantity": "reaction energy", "definition": "The energy of the products apart less that of the reactants apart. It's negative where the step releases energy. The surface after was relaxed from this path's end, and may not be in its lowest form.", "eV": {"r²SCAN+rVV10": 0.12, "HSE06-D3(BJ)": -0.05, "rev-vdW-DF2": 0.18, "RPBE": 1.08, "ωB97M-V on a cluster": 0.0}, "agreement": "The slab's 3 methods with dispersion disagree on the sign, and span 0.23 eV, or 192% of r²SCAN+rVV10's value. RPBE, without dispersion, has the same sign as r²SCAN+rVV10.", "zero_point_term_to_add_eV": {"r²SCAN+rVV10": -0.07}}, {"quantity": "reaction energy to the lowest product found", "definition": "The same equation's energy, to the lowest product of a separate search over sites and conformers, which a learned potential proposed and DFT relaxed. No path to that product was calculated. This case's series take this value. Its route or site, before it relaxed: at an OH bonded to one Si, with that group's own hydrogen. In it O100 is bonded to Si76 and W161; W161 is bonded to F166, O100, F167, F164, F163 and F165.", "eV": {"r²SCAN+rVV10": 0.04, "HSE06-D3(BJ)": -0.11, "rev-vdW-DF2": 0.12, "RPBE": 1.0}, "agreement": "The slab's 3 methods with dispersion disagree on the sign, and span 0.23 eV. RPBE, without dispersion, has the same sign as r²SCAN+rVV10."}, {"quantity": "reaction energy before anything leaves", "definition": "The energy of the path's end less that of the reactants apart.", "eV": {"r²SCAN+rVV10": -0.37, "HSE06-D3(BJ)": -0.45, "rev-vdW-DF2": -0.24, "RPBE": 1.03, "ωB97M-V on a cluster": -0.42}, "agreement": "The slab's 3 methods with dispersion agree on the sign, and span 0.21 eV, or 57% of r²SCAN+rVV10's value. RPBE, without dispersion, has the opposite sign to r²SCAN+rVV10.", "zero_point_term_to_add_eV": {"r²SCAN+rVV10": 0.01}}, {"quantity": "desorption energy of what leaves", "definition": "The energy of the products apart less that of the path's end. It includes the surface's relaxation afterwards, and no barrier to it was searched for.", "eV": {"r²SCAN+rVV10": 0.49, "HSE06-D3(BJ)": 0.4, "rev-vdW-DF2": 0.42, "RPBE": 0.05, "ωB97M-V on a cluster": 0.41}, "agreement": "The slab's 3 methods with dispersion agree on the sign, and span 0.09 eV, or 18% of r²SCAN+rVV10's value. RPBE, without dispersion, has the same sign as r²SCAN+rVV10.", "zero_point_term_to_add_eV": {"r²SCAN+rVV10": -0.08}}], "rate_constants": {"about": "log₁₀ of rates in s⁻¹ over one saddle at one site, by harmonic transition-state theory. Each takes its method's energies, and r²SCAN+rVV10's quantum vibrations of the atoms that the zero-point terms cover, with those under 50 cm⁻¹ raised to that. The spread is that of the methods with dispersion. It isn't the whole error, since tunnelling, other paths, anharmonic motion and the other atoms' entropy are left out. None is given where a barrier is too low for the theory, or from a molecule that the method binds by under 3kT. They haven't been checked against measurements, and aren't rates of growth or etching.", "tables": [{"of": "From the gas over the saddle. It's for a free site and an ideal gas at 1 Torr, and holds while adsorbed molecules mostly desorb again. None is given where they would mostly fill the site.", "rates": [{"celsius": 100, "log10_per_second": {"r²SCAN+rVV10": -7.4, "HSE06-D3(BJ)": -9.6, "rev-vdW-DF2": -10.2, "RPBE": -30.6, "ωB97M-V on a cluster": -9.6}, "spread_in_decades": 2.8}, {"celsius": 200, "log10_per_second": {"r²SCAN+rVV10": -5.8, "HSE06-D3(BJ)": -7.5, "rev-vdW-DF2": -8.0, "RPBE": -24.1, "ωB97M-V on a cluster": -7.5}, "spread_in_decades": 2.2}, {"celsius": 300, "log10_per_second": {"r²SCAN+rVV10": -4.7, "HSE06-D3(BJ)": -6.1, "rev-vdW-DF2": -6.5, "RPBE": -19.8, "ωB97M-V on a cluster": -6.1}, "spread_in_decades": 1.8}, {"celsius": 400, "log10_per_second": {"r²SCAN+rVV10": -3.9, "HSE06-D3(BJ)": -5.1, "rev-vdW-DF2": -5.4, "RPBE": -16.8, "ωB97M-V on a cluster": -5.1}, "spread_in_decades": 1.5}]}, {"of": "From the adsorbed complex over the saddle. The molecule can desorb instead, so this doesn't rank gases by how readily they react.", "rates": [{"celsius": 100, "log10_per_second": {"r²SCAN+rVV10": -0.5, "HSE06-D3(BJ)": -2.8, "rev-vdW-DF2": -1.3, "RPBE": null, "ωB97M-V on a cluster": -2.6}, "spread_in_decades": 2.3}, {"celsius": 200, "log10_per_second": {"r²SCAN+rVV10": 2.0, "HSE06-D3(BJ)": 0.2, "rev-vdW-DF2": 1.4, "RPBE": null, "ωB97M-V on a cluster": 0.3}, "spread_in_decades": 1.8}, {"celsius": 300, "log10_per_second": {"r²SCAN+rVV10": 3.6, "HSE06-D3(BJ)": 2.1, "rev-vdW-DF2": 3.1, "RPBE": null, "ωB97M-V on a cluster": 2.2}, "spread_in_decades": 1.5}, {"celsius": 400, "log10_per_second": {"r²SCAN+rVV10": 4.8, "HSE06-D3(BJ)": 3.5, "rev-vdW-DF2": 4.3, "RPBE": null, "ωB97M-V on a cluster": 3.6}, "spread_in_decades": 1.3}]}, {"of": "Backwards from the path's end over the saddle. The molecule can desorb instead, so this doesn't rank gases by how readily they react.", "rates": [{"celsius": 100, "log10_per_second": {"r²SCAN+rVV10": -0.6, "HSE06-D3(BJ)": -3.9, "rev-vdW-DF2": -1.7, "RPBE": null, "ωB97M-V on a cluster": -3.4}, "spread_in_decades": 3.3}, {"celsius": 200, "log10_per_second": {"r²SCAN+rVV10": 1.9, "HSE06-D3(BJ)": -0.6, "rev-vdW-DF2": 1.1, "RPBE": null, "ωB97M-V on a cluster": -0.3}, "spread_in_decades": 2.5}, {"celsius": 300, "log10_per_second": {"r²SCAN+rVV10": 3.6, "HSE06-D3(BJ)": 1.5, "rev-vdW-DF2": 2.9, "RPBE": null, "ωB97M-V on a cluster": 1.7}, "spread_in_decades": 2.1}, {"celsius": 400, "log10_per_second": {"r²SCAN+rVV10": 4.7, "HSE06-D3(BJ)": 2.9, "rev-vdW-DF2": 4.1, "RPBE": null, "ωB97M-V on a cluster": 3.2}, "spread_in_decades": 1.8}]}]}, "notes": ["HSE06-D3(BJ)'s exact exchange is on VASP's coarser grid (PRECFOCK = Fast). "], "states": {"about": "All of these are r²SCAN+rVV10's, unless a key names another method. An atom's number is its place in the cell, and a bonded neighbour is any atom within about 1.3 times the sum of the covalent radii, which at a saddle can be a mere contact. Energies count from the surface before the step, with any arriving gas far away. An imaginary wavenumber is from DFT's curvature along a direction that the optimiser's model gave, so its size is roughly a lower limit. Stiff vibrations are the harmonic ones above 1300 cm⁻¹, of the atoms around the reacting bonds alone. A slab's gap and edges are those of the whole thin slab at its k-points, surface states and underside included, so they aren't the material's own. Where a molecule has no bound empty level, its LUMO is a state of its box. The dipole is the whole cell's, and is positive where its positive end is on top. Bader's charges are from VASP's smooth valence density, in basins that critic2 found, and in tests lay up to 0.23 e from those of our DFT code (about 6% of Si's, and 10% of H's). ", "in_order": [{"state": "the surface before the step", "is": "a minimum", "lengths_Å": {"O100–H104": 0.96}, "stiff_vibrations_per_cm": [3804], "bonded_neighbours_Å": {"O100": "H104 0.96, Si76 1.62", "H104": "O100 0.96"}, "bader_charges_e": {"O100": -1.47, "H104": 0.67}, "gap_eV": {"r²SCAN+rVV10": 5.92, "HSE06-D3(BJ)": 6.73}, "band_edges_from_the_vacuum_eV": {"r²SCAN+rVV10": {"highest_filled": -6.86, "lowest_empty": -0.95}, "HSE06-D3(BJ)": {"highest_filled": -7.51, "lowest_empty": -0.79}}, "dipole_e_Å": 0.43}, {"state": "the arriving gas", "is": "a molecule of WF₆", "lengths_Å": {"W161–F163": 1.84}, "bonded_neighbours_Å": {"W161": "F162 1.84, F163 1.84, F166 1.84, F165 1.84, F164 1.84, F167 1.84", "F163": "W161 1.84"}, "bader_charges_e": {"W161": 3.44, "F163": -0.57}, "homo_lumo_gap_eV": {"r²SCAN+rVV10": 5.91, "HSE06-D3(BJ)": 7.31}}, {"state": "the adsorbed complex", "is": "a minimum off the path, the lowest that was found with the gas whole, which may lie at another site", "energy_eV": -0.37, "lengths_Å": {"W161–F163": 1.83, "F163–H160": 2.32, "F162–H132": 2.34}, "stiff_vibrations_per_cm": [3797], "bonded_neighbours_Å": {"H132": "C129 1.09", "H160": "C157 1.09", "W161": "F163 1.83, F165 1.84, F167 1.84, F164 1.84, F162 1.84, F166 1.84", "F162": "W161 1.84", "F163": "W161 1.83"}, "bader_charges_e": {"H132": -0.03, "H160": 0.04, "W161": 3.43, "F162": -0.59, "F163": -0.57, "sum over the atoms from the gas": -0.06}, "gap_eV": {"r²SCAN+rVV10": 1.85, "HSE06-D3(BJ)": 2.75}, "dipole_e_Å": 0.36}, {"state": "the path's start", "is": "a minimum", "energy_eV": 0.03, "lengths_Å": {"H104–F163": 2.12, "W161–O100": 2.32, "O100–H104": 0.97, "W161–F163": 1.88}}, {"state": "the saddle", "is": "a saddle", "energy_eV": 0.59, "lengths_Å": {"H104–F163": 1.09, "W161–O100": 2.04, "O100–H104": 1.29, "W161–F163": 2.18}, "angles_deg": {"O100–H104–F163": 135, "W161–F163–H104": 80, "H104–O100–W161": 83, "F163–W161–O100": 63}, "imaginary_wavenumber_per_cm": 436, "stiff_vibrations_per_cm": [1930], "bonded_neighbours_Å": {"O100": "Si76 1.67, W161 2.04", "H104": "F163 1.09", "W161": "F165 1.84, F162 1.84, F166 1.85, F167 1.85, F164 1.87, F163 2.18, O100 2.04", "F163": "H104 1.09, W161 2.18"}, "bader_charges_e": {"O100": -1.37, "H104": 0.71, "W161": 3.37, "F163": -0.71}, "gap_eV": {"r²SCAN+rVV10": 1.91, "HSE06-D3(BJ)": 2.83}, "dipole_e_Å": 0.13}, {"state": "the path's end", "is": "a minimum", "energy_eV": -0.37, "lengths_Å": {"H104–F163": 0.95, "W161–O100": 1.85, "O100–H104": 3.88, "W161–F163": 3.62}, "stiff_vibrations_per_cm": [3516], "bonded_neighbours_Å": {"O100": "Si76 1.66, W161 1.85", "H104": "F163 0.95", "W161": "F165 1.83, F167 1.84, F162 1.86, F166 1.86, F164 1.86, O100 1.85", "F163": "H104 0.95"}, "bader_charges_e": {"O100": -1.28, "H104": 0.78, "W161": 3.38, "F163": -0.81}, "gap_eV": {"r²SCAN+rVV10": 2.31, "HSE06-D3(BJ)": 3.24}, "dipole_e_Å": -0.03}, {"state": "the surface after the step", "is": "a minimum", "lengths_Å": {"W161–O100": 1.84}, "bonded_neighbours_Å": {"O100": "Si76 1.67, W161 1.84", "W161": "F165 1.84, F167 1.85, F166 1.86, F162 1.86, F164 1.86, O100 1.84"}, "bader_charges_e": {"O100": -1.28, "W161": 3.38}, "gap_eV": {"r²SCAN+rVV10": 2.2, "HSE06-D3(BJ)": 3.13}, "band_edges_from_the_vacuum_eV": {"r²SCAN+rVV10": {"highest_filled": -6.91, "lowest_empty": -4.72}, "HSE06-D3(BJ)": {"highest_filled": -7.57, "lowest_empty": -4.44}}, "dipole_e_Å": 0.14}, {"state": "the leaving gas", "is": "a molecule of HF", "lengths_Å": {"H104–F163": 0.92}, "stiff_vibrations_per_cm": [4055], "bonded_neighbours_Å": {"H104": "F163 0.92", "F163": "H104 0.92"}, "bader_charges_e": {"H104": 0.76, "F163": -0.76}, "homo_lumo_gap_eV": {"r²SCAN+rVV10": 9.71, "HSE06-D3(BJ)": 10.73}}]}, "structures": {"about": "Positions in Å of the reacting groups and the atoms that hold them, with the vacuum along +z. The slab is periodic in its plane, so two bonded atoms may be printed a cell apart. The minima and saddles are r²SCAN+rVV10's.", "the path's start": "Si76 12.57 0.81 12.28; O100 12.36 1.38 13.85; H104 11.63 2.02 13.93; W161 12.37 0.19 15.84; F162 13.19 -1.29 16.61; F163 10.73 1.08 15.59; F164 14.06 0.14 15.02; F165 13.01 1.78 16.51; F166 11.60 -1.03 14.69; F167 11.57 0.02 17.50", "the saddle": "Si76 12.58 0.81 12.34; O100 12.36 1.26 13.94; H104 11.26 1.64 14.49; W161 12.55 0.19 15.66; F162 13.38 -1.26 16.44; F163 10.77 1.43 15.44; F164 14.28 0.19 14.93; F165 13.10 1.69 16.58; F166 11.49 -1.01 14.75; F167 11.51 -0.06 17.17", "the path's end": "Si76 12.56 0.80 12.32; O100 12.34 1.20 13.91; H104 9.94 4.07 14.95; W161 11.92 0.44 15.55; F162 11.58 -0.47 17.13; F163 10.48 3.76 15.67; F164 13.63 -0.30 15.61; F165 12.48 1.86 16.57; F166 11.31 -1.10 14.69; F167 10.20 1.07 15.51"}, "run_times": ["search for the step's paths with the learned potential PET-MAD and D3(BJ) (167 atoms): 6,452 s on 16 vCPUs (AMD EPYC).", "first guesses at the step's saddles with the learned potential PET-MAD and D3(BJ) (167 atoms): 707 s on 16 vCPUs (AMD EPYC).", "searches for saddles and their ends with a learned potential, and not DFT, 3 runs (167 atoms): 11 to 80 s each on one shared H100.", "relaxations with a learned potential, and not DFT, 2 runs (165 to 167 atoms): 28 to 29 s each on one shared H100.", "checks of the proposed structures with the learned potential PET-MAD and D3(BJ), 2 runs (167 atoms): 143 to 1,120 s each on 8 vCPUs (AMD EPYC).", "search for the lowest product with the learned potential PET-MAD and D3(BJ) (167 atoms): 962 s on 16 vCPUs (AMD EPYC).", "single points of a molecule or a capped cluster in HSE06-D3(BJ), ωB97M-V, r²SCAN+rVV10, in a triple-zeta basis, in PySCF, 7 runs (2 to 13 atoms): 10 to 203 s each on 8 vCPUs (AMD EPYC, Intel Xeon)."]}